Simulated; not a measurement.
{"fragment": "Co(EtCp)", "formula": "CoC7H9", "abbreviations": {"EtCp": "ethylcyclopentadienyl, C7H9"}, "face": "CoSi₂(111)", "about": "Part of a network of reactions for the thermal atomic layer deposition of CoSi2 on itself. The slab was cut from the crystal at rev-vdW-DF2's lattice (a = 5.349 Å), and is 10.7 Å thick, with its lowest 50% of atoms held and Si outermost. In rev-vdW-DF2 it had the lowest surface energy of 18 endings of 9 low-index faces that aren't polar, each in its smallest cell, at chemical potentials midway between those of the film's equilibria with its two neighbouring solids. In rev-vdW-DF2's tests of this slab with Cl, CO and an adatom, a finer k-mesh than the energies' moved an energy of adsorption by up to 0.02 eV (1.6%), a wider cell (where the site was the same) by 0.01 eV (1.2%), and more held layers by 0.09 eV (7.5%), where the percentages are of those energies' mean size.", "method": "Plane-wave PAW DFT. rev-vdW-DF2 made the structures and vibrations, from starts that learned potentials proposed, and r²SCAN+rVV10, optB88-vdW and RPBE are single points on those structures. optB88-vdW is close kin to rev-vdW-DF2, so their agreement shows little, and RPBE has no dispersion, so it binds large fragments too weakly. A star marks what is adsorbed. Each fragment is alone in its cell on a clean face, where a film that grows is crowded and rough. Energies are electronic, with no zero-point energy unless they say so. The slab is Co36Si72, with its lowest 54 atoms held, in a cell of 1.12 nm² by 30 Å, with a dipole correction. Its k-mesh is 2×2 shifted for structures and 3×3 shifted for energies, which are extrapolated from a Gaussian smearing of 0.2 eV. Each energy had a search for lower electronic states. rev-vdW-DF2's also tested for a magnet, and the other methods have spin only where it found one. Free molecules and solids were relaxed in rev-vdW-DF2 too, in cells and meshes of their own, and each method has one cutoff for them and the slab. Atoms count as bonded within 1.22 times the sum of their covalent radii plus 0.1 Å, and hollows of different stacking aren't told apart. Wavenumbers are with the slab held still, so by the reduced mass the stretch of a bond to one of its atoms is too low, by up to about half where that atom is much the lighter.", "search": "The learned potential PET-MAD relaxed 112 starts, which were made by docking it at random sites. It then tried 96 changes to the lowest. Another learned potential relaxed 144 more starts. DFT relaxed 4 of the proposed structures.", "known_errors": ["Against 9 binding energies of H, O and small molecules on Ru, Rh and Ir, derived from measurements, the mean absolute error was 0.33 eV (29% of the mean size) in rev-vdW-DF2, 0.49 (43%) in r²SCAN+rVV10, 0.33 (29%) in optB88-vdW and 0.29 (25%) in RPBE. In rev-vdW-DF2, all of them were too strong. RPBE's error is mostly that of NH₃ and two alkanes, which it binds too weakly or not at all. In rev-vdW-DF2, 7 differences between them of over 0.2 eV (0.61 on average) were 25% off, and 100% had the right sign. So rev-vdW-DF2 missed our pass mark (0.2 eV and 25%, with differences under 50% off and 85% right in sign). Trends between faces are barely tested. No measured case had a halogen, a precursor or a large ligand, or was on Mo or a compound.", "In all 26 whole reactions that were checked against tabulated enthalpies (of metal halides, carbonyls and RuO₄), all four methods put the way from the gaseous precursor to the film too far uphill, by a mean 1.6 to 1.9 eV a molecule (47% to 57% of the mean size). Their spread doesn't show this error, and how it's shared among the steps is unknown.", "A random 75 early fragments were searched again, about three times as hard and from another seed. In rev-vdW-DF2 that found a state over 0.1 eV lower (3% of a mean formation energy) in 6 of them, by at most 0.8 eV. The larger ones among them had had about 50 to 65 starts on PET-MAD, where later ones have 112."], "formation_energy_eV": {"reaction": "Co(solid) + 7 CH4(g) → Co(EtCp)* + 9.5 H2(g)", "rev-vdW-DF2": 5.0, "r²SCAN+rVV10": 5.79, "optB88-vdW": 5.07, "RPBE": 6.92, "range": "1.92 eV, 34% of their mean size (0.79 eV without RPBE)", "signs": "agree"}, "in_rev-vdW-DF2": {"bonded": "Co to 3 Co and 4 Si", "bonds_to_the_slab_Å": {"Co1–Si(s)": [2.47, 2.48, 2.48, 2.62], "Co1–Co(s)": [2.74, 2.74, 2.75]}, "own_bonds_Å": {"C2–C6": 1.53, "Co1–C9": 2.14, "C6–C9": 1.5, "Co1–C10": 2.09, "C9–C10": 1.44, "Co1–C12": 2.08, "C10–C12": 1.43, "Co1–C14": 2.08, "C12–C14": 1.43, "Co1–C16": 2.1, "C9–C16": 1.43, "C14–C16": 1.43}, "bader_charge_e": 0.18, "bader_charges_e": {"Co1": 0.24, "C2": 0.02, "C6": 0.06, "C9": -0.06, "C10": -0.11, "C12": -0.1, "C14": -0.1, "C16": -0.11}, "work_function_eV": {"clean": 5.15, "with_it": 3.99}, "d_band_centre_of_the_bonded_atoms_when_clean_eV": -1.26, "largest_move_of_a_slab_atom_Å": 0.11, "wavenumbers_cm-1": "42 66 71 102 137 152 162 195 226 265 334 354 383 427 565 568 611 752 812 827 843 879 887 901 970 1011 1030 1043 1046 1058 1188 1216 1244 1296 1340 1358 1365 1380 1407 1440 1445 1456 2909 2933 2937 2996 3017 3118 3131 3136 3146", "poses_and_their_eV_above_it_on_the_structures_mesh": [["Co to 3 Co and 4 Si", 0.0], ["Co to 3 Co and 4 Si", 0.02]], "structure_Å": "Co1 0.00 0.00 1.07; C2 2.36 -2.60 3.23; H3 1.71 -2.97 4.04; H4 2.00 -3.04 2.29; H5 3.37 -2.99 3.41; C6 2.37 -1.08 3.17; H7 2.72 -0.67 4.14; H8 3.10 -0.73 2.42; C9 1.03 -0.46 2.89; C10 0.77 0.95 2.77; H11 1.52 1.73 2.80; C12 -0.64 1.15 2.68; H13 -1.15 2.11 2.62; C14 -1.27 -0.14 2.71; H15 -2.33 -0.34 2.66; C16 -0.23 -1.13 2.82; H17 -0.39 -2.20 2.90; Si(s) 0.01 -0.02 -1.55; Co(s) -1.83 -1.08 -0.66; Co(s) 1.85 -1.08 -0.66; Co(s) 0.01 2.10 -0.68; Si(s) 1.93 1.09 -0.02; Si(s) 0.01 -2.23 -0.01; Si(s) -1.92 1.09 -0.06"}, "run_times": ["a search for a fragment's poses with the learned potential PET-MAD (125 atoms): 669 s on 16 vCPUs (AMD EPYC).", "relaxations with a learned potential, and not DFT (125 atoms): 33 s on one shared H100.", "rev-vdW-DF2 relaxation of a slab, 5 runs (108 to 125 atoms): 32 to 436 s each on 16 vCPUs (AMD EPYC, Intel Xeon).", "rev-vdW-DF2 single point on a slab, with a search for lower electronic states, 3 runs (108 to 125 atoms): 27 to 651 s each on 16 vCPUs (AMD EPYC, Intel Xeon).", "r²SCAN+rVV10 single point on a slab, with a search for lower electronic states, 2 runs (108 to 125 atoms): 156 to 159 s each on 16 vCPUs (AMD EPYC).", "optB88-vdW single point on a slab, with a search for lower electronic states, 2 runs (108 to 125 atoms): 43 to 201 s each on 16 vCPUs (AMD EPYC, Intel Xeon).", "RPBE single point on a slab, with a search for lower electronic states, 2 runs (108 to 125 atoms): 38 to 65 s each on 16 vCPUs (AMD EPYC).", "rev-vdW-DF2 force constants of an adsorbate by finite differences in the DFT code, 3 runs (125 atoms): 646 to 1,445 s each on 16 vCPUs (AMD EPYC, Intel Xeon)."]}